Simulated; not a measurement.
{"formula": "TaVO5", "space_group": "P4/n", "property": "orbital make-up of the electronic states", "method": {"name": "r²SCAN, with Löwdin's projections of the states", "program": "our DFT code", "known_error": "In our tests on 61 crystals, our DFT code and VASP agreed within 0.05 eV on a centre and 1 point on a share nine times in ten, but another choice of orbitals often changes a share by 10 to 60% of itself, and typically moves a centre by 0.1 eV, or by 0.3 for an early metal's d and 0.7 for a metal's p."}, "notes": ["Our DFT code projects the states on free atoms' orbitals, made orthogonal by Löwdin's method, and our own script averages over energy, so counts and shares are approximate.", "A shell's centre is the mean energy of the middle 80% of its filled states, over all its element's atoms, and its marks are the means around their 10% and 90% points. Its count includes its share of the bonds, so a formally empty shell has one too.", "What a shell has below the lowest energy that is counted, as in the 2s bands of N, O and F, is left out, so its count can be short.", "Energies are from the valence-band top, and states are counted down to −12 eV. A shell may have gaps between its marks, so its centre is a mean and needn't be a level. Weight in a distant band can pull a mark far out, and the centre too.", "The shares of the highest filled and the lowest empty state are means over any states that are degenerate with them. Those within 0.3 eV can differ, since a flatter band nearby can outweigh that state.", "The rest of the states lies in shells that aren't named, such as most elements' outer s, or in no orbital, as between the atoms. Most metals' empty p shells aren't projected on, so their neighbours' counts and shares take in part of that weight.", "These states are calculated without spin–orbit coupling, which would split Ta 5d.", "The remaining notes are on the crystal's structure and ground state.", "In our tests on thirteen oxides of pentavalent V, the gap in r²SCAN was from 13% narrower than the measured one to 30% wider, and more often wider."], "structure": {"origin_choice": 2, "cell": {"a": 6.749, "c": 3.989}, "sites": [["Ta", "2c", 0.25, 0.25, 0.2886], ["V", "2a", 0.25, 0.75, 0], ["O", "2c", 0.25, 0.25, 0.7442], ["O", "8g", 0.0417, 0.719, 0.7636]], "relaxed_in": "r²SCAN", "starting_structure": "a calculated one from the Open Quantum Materials Database"}, "values": {"filled_shells": {"Ta 5d": {"electrons_per_atom": 2.3, "centre_eV": -3.55, "lower_mark_eV": -5.0, "upper_mark_eV": -1.5}, "V 3d": {"electrons_per_atom": 2.9, "centre_eV": -3.61, "lower_mark_eV": -5.0, "upper_mark_eV": -1.8}, "O 2p": {"electrons_per_atom": 4.8, "centre_eV": -2.41, "lower_mark_eV": -4.7, "upper_mark_eV": -0.6}}, "shares_within_0.3_eV_of_the_valence_band_top_percent": {"O 2p": 98, "Ta 5d": 1, "V 3d": 1, "the rest": 1}, "shares_within_0.3_eV_of_the_conduction_band_bottom_percent": {"V 3d": 62, "Ta 5d": 31, "O 2p": 6, "the rest": 1}, "shares_of_the_highest_filled_state_percent": {"O 2p": 98, "Ta 5d": 1, "the rest": 1}, "shares_of_the_lowest_empty_state_percent": {"V 3d": 65, "Ta 5d": 32, "O 2p": 2}}, "ground_state": {"method": "r²SCAN", "program": "our DFT code", "energy_above_hull_meV_per_atom": 26, "magnetic_order": "none"}, "notes_on_the_results": {"notes": ["The remaining notes are on the crystal's structure and ground state.", "The crystal lies 26 meV per atom above another structure of this formula, a measured one (COD 1001386) in space group Pnma."]}, "run_times": {"this_property": ["Our DFT code, r²SCAN single point with density of states (14 atoms, 112 k-points, 1,134-point k-mesh for the density of states): 12 s on 16 vCPUs (AMD EPYC)."]}}